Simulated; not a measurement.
{"formula": "Ba2N2Se", "space_group": "C2/c", "property": "band gap and magnetic moments under pressure", "method": {"name": "r²SCAN+rVV10, from cells of slightly less and more volume with the shape and atoms relaxed, at 0 K", "program": "dft", "known_error": "In our tests of r²SCAN on nine mostly stiff crystals without moments, the gap's dE/d ln V was on average 1.0 eV from the measured one and its dE/dP 7 meV per GPa, though a soft crystal's error per GPa can be many times that, and those tests say nothing of a magnet's slopes."}, "notes": ["The remaining notes are on the crystal's structure and ground state.", "r²SCAN+rVV10 can choose the wrong magnetic order, or give one to a crystal that really has none."], "caution": "Some of these results are doubtful; see the notes after them.", "structure": {"cell": {"a": 15.102, "b": 4.491, "c": 7.69, "beta": 102.4}, "sites": [["Ba", "8f", 0.1334, 0.2144, 0.138], ["N", "8f", 0.2287, 0.3523, 0.5253], ["Se", "4e", 0, 0.7186, 0.25]], "relaxed_in": "r²SCAN+rVV10", "starting_structure": "a calculated one from the Alexandria database"}, "values": {"gap_slope_with_pressure_meV_per_GPa": 9.1, "gap_slope_with_log_volume_eV": -0.4, "least_direct_gap_slope_with_log_volume_eV": -0.23, "log_moment_slope_with_log_volume": 0.28, "hydrostatic_bulk_modulus_GPa": 44.4}, "ground_state": {"method": "r²SCAN+rVV10", "program": "dft", "energy_above_hull_meV_per_atom": 45, "band_gap_eV": 0.58, "magnetic_order": "antiferromagnetic"}, "notes_on_the_results": {"notes": ["With 2% less and more volume (steps of 0.02 in ln V), and the shape and atoms relaxed, in the same magnetic order, the pressure changes by +0.92 and −0.85 GPa, which is a bulk modulus of 44.4 GPa. Each 1% of volume changes a by 0.23%, b by 0.41% and c by 0.34%, and the angles too.", "The r²SCAN+rVV10 gap changes by +8 meV when squeezed and by −8 meV when stretched, so dE/d ln V is −0.40 eV and dE/dP is 9.1 meV per GPa.", "The least direct gap changes by +4 meV when squeezed and by −5 meV when stretched, so its dE/d ln V is −0.23 eV and its dE/dP is 5.3 meV per GPa.", "The integral of the spin density's size, which is 0.32 μB per atom, changes by −0.57% when squeezed and by +0.54% when stretched, so d ln m/d ln V is 0.28.", "A slope of under 1 eV in the volume is within the method's error, so even its sign is unsure.", "The remaining notes are on the crystal's structure and ground state.", "In its magnetic order, a distortion shifts atoms by up to 0.01 Å, which is averaged out in the structure that is given.", "Where a spin is spread over several atoms, as here, the gap in r²SCAN+rVV10 was typically about half of HSE06's in our tests."]}, "run_times": {"this_property": ["r²SCAN+rVV10 relaxation in a fixed cell, 9 runs (20 atoms, 96 k-points, spin-polarised): from 66 s (1 step) to 3.1 min (4 steps) on 16 vCPUs (Intel Xeon), summing to 18 min.", "r²SCAN+rVV10 single point with band energies, 3 runs (20 atoms, 96 k-points, bands at 56 k-points, spin-polarised): 80 s to 2.5 min each on 16 vCPUs (Intel Xeon), summing to 5.6 min.", "Together these used 6.3 vCPU-hours."]}}